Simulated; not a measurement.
{"formula": "LaPd6Sn4", "space_group": "P-6m2", "property": "Mössbauer parameters", "of": {"nucleus": "119Sn"}, "method": {"name": "r²SCAN", "program": "dft", "known_error": "In our tests its isomer shifts missed 27 measured ones by 0.12 mm/s on average, and its splittings were typically a quarter off, and too large for tin(II)."}, "notes": ["The parameters are for atoms at rest. Velocities are for the γ ray of 23.87 keV. The splitting has the sign of eQVzz, for the excited level's tabulated quadrupole moment Q of −132 mb (Stone, IAEA, INDC(NDS)-0833, 2021). A site's number counts its element's sites in the structure's order.", "The isomer shift is against CaSnO₃ or SnO₂, from the density at the nucleus by a straight line that is fitted to the measured shifts of 27 sites. How well it ranks similar crystals hasn't been tested.", "Spin–orbit coupling is left out, which can move the gradients at and beside Sn. In our tests it moved some heavy elements' by next to nothing, and Bi's in Bi₂Se₃ by over half."], "values": {"sites": {"Sn1": {"isomer_shift_mm_per_s": 1.62, "quadrupole_splitting_mm_per_s": 0.43, "Vzz_1e21_V_per_m2": -5.2, "asymmetry": 0, "Vzz_axis": "along c"}, "Sn2": {"isomer_shift_mm_per_s": 1.76, "quadrupole_splitting_mm_per_s": -0.8, "Vzz_1e21_V_per_m2": 9.56, "asymmetry": 0.22, "Vzz_axis": "at right angles to c"}}, "mean_isomer_shift_mm_per_s": 1.73}, "structure": {"cell": {"a": 7.632, "c": 4.26}, "sites": [["La", "1a", 0, 0, 0], ["Pd", "3j", 0.5375, 0.4625, 0], ["Pd", "3k", 0.2038, 0.7962, 0.5], ["Sn", "1c", "1/3", "2/3", 0], ["Sn", "3k", 0.8058, 0.1942, 0.5]], "relaxed_in": "r²SCAN", "starting_structure": "a calculated one from the Alexandria database"}, "ground_state": {"method": "r²SCAN", "program": "dft", "energy_above_hull_meV_per_atom": 15, "magnetic_order": "none"}, "notes_on_the_results": {"notes": ["By Löwdin's projections, Sn1's valence shell holds 1.40 s and 2.75 p electrons, of which the p orbital along the axis of Vzz holds 0.96 electrons, and the two across it 0.90 each on average; Sn2's valence shell holds 1.37 s and 2.78 p electrons, of which the p orbital along the axis of Vzz holds 0.84 electrons, and the two across it 0.97 each on average. These counts move charge from anions to cations, so they compare only between sites with like neighbours, and to about 0.03 electron. In our tests an imbalance of under 0.2 electron followed the gradient poorly. In a few test crystals an s electron was worth about +3.6 mm/s of shift, and a p electron −0.4."]}, "run_times": {"this_property": ["r²SCAN single point with electric field gradients (11 atoms, 1,215 k-points): 29 s on 16 vCPUs (Intel Xeon).", "r²SCAN single point with electric field gradients (11 atoms, 588 k-points): 37 s on 4 vCPUs (AMD EPYC).", "r²SCAN single point (11 atoms, 588 k-points): 55 s on 4 vCPUs (AMD EPYC).", "Together these used 14 vCPU-minutes."]}}